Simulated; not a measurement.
{"formula": "CaMgGe", "space_group": "P4/nmm", "property": "refractive index and optical absorption", "method": {"name": "r²SCAN by independent particles, moved to HSE06's gap, without excitons, local fields, phonons or spin–orbit coupling", "program": "dft", "known_error": "In our tests on 54 crystals with direct gaps over 1.2 eV, it missed the refractive index measured below the gap by 3% on average, while Abbe numbers were about a quarter too high, and absorption near the edge was often only half the measured."}, "caution": "Some of these results are doubtful; see the notes after them.", "structure": {"origin_choice": 2, "cell": {"a": 4.4, "c": 7.309}, "sites": [["Ca", "2c", 0.25, 0.25, 0.346], ["Mg", "2a", 0.75, 0.25, 0], ["Ge", "2c", 0.25, 0.25, 0.7668]], "relaxed_in": "r²SCAN", "starting_structure": "a calculated one from the Alexandria database"}, "values": {"refractive_index_at_long_wavelengths": 3.91, "electronic_permittivity": 15.3, "refractive_index_at_589_nm": 5.41, "refractive_index_at_589_nm_by_polarisation": {"across c": 5.29, "along c": 5.67}, "birefringence_at_long_wavelengths": 0.104, "birefringence_at_589_nm": 0.375, "abbe_number": null, "onset_of_direct_absorption_at_1_per_μm_eV": 0.66, "onset_above_band_gap_eV": 0.17, "onset_of_direct_absorption_at_10_per_μm_eV": 1.88, "direct_absorption_at_589_nm_per_μm": 35, "efficiency_of_an_ideal_solar_cell_0.5_μm_thick_by_direct_absorption_percent": 13.2}, "ground_state": {"method": "r²SCAN", "program": "dft", "energy_above_hull_meV_per_atom": 23, "magnetic_order": "none"}, "notes_on_the_results": {"notes": ["Every transition is moved up by 0.16 eV, which makes the least direct gap 0.55 eV, as in HSE06. The band gap in HSE06 is 0.50 eV, and without phonons nothing is absorbed between the two.", "The transition across r²SCAN's least direct gap, at Γ, is forbidden or nearly so: its Kane energy 2|p|²/m is under 0.01 eV. The first transition at that point whose mean Kane energy is 1 eV or more lies 1.11 eV higher.", "Some polarisation reaches 1 per μm at 0.63 eV, and at 1.43 eV all of them do, a spread of 0.80 eV. By axis, it is first reached at 0.63 eV across c and 1.43 eV along c.", "Up to 8 eV, the mean ε₂, smoothed by 0.1 eV, has peaks of 3.0 at 0.9 eV, 34 at 2.7 eV and 19 at 3.5 eV.", "Light of 589 nm lies above the direct gap, so the index there is the real part of a complex one, which we haven't tested and which can change fast with the wavelength. The mean index rises by 0.4006 from 656 to 486 nm, for an Abbe number of 11.0, which doesn't count, since the crystal absorbs at or near those wavelengths.", "Sunlight (AM1.5G) offers 66.7 mA/cm² above the band gap of 0.50 eV, of which a film 500 nm thick on a mirror, with no reflection at its front, absorbs 60.2 by direct transitions. With only the radiative loss of a perfect absorber with that gap, a film's efficiency would be 13.2%.", "Spin–orbit coupling, which is left out, narrows the band gap by 0.06 eV, and may move the onsets by as much.", "The onsets share the error of HSE06's gap. In our tests on 27 semiconductors to which it gave under 1 eV, HSE06 missed the measured gap by 0.2 eV on average.", "The remaining notes are on the crystal's structure and ground state.", "The crystal lies 23 meV per atom above another structure of this formula, one from the Materials Project in space group Pnma.", "In r²SCAN, a gap as narrow as this crystal's is often half the real one, or less."]}, "run_times": {"this_property": ["HSE06 single point with band energies (6 atoms, 108 k-points, bands at 3 k-points): 15 s on 16 vCPUs (AMD EPYC).", "r²SCAN single point with independent-particle optics (6 atoms, 216 k-points, 71 bands, k·p interpolation between the k-points): 37 s on 4 vCPUs (AMD EPYC).", "r²SCAN single point with independent-particle optics (6 atoms, 216 k-points, 1 k-point for the optics, 19 empty bands): 11 s on 4 vCPUs (AMD EPYC).", "Together these used 7.2 vCPU-minutes."]}}